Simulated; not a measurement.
{"material": "amorphous Al₁O₀.₃₃N₀.₇₈ on monolayer WSe₂", "family": "amorphous insulators on monolayer channels", "design": {"channel": "WSe2", "host": "Al", "guest": "Al", "share": 0.3, "nitrogen": 0.7}, "what": "one periodic stack of amorphous Al₁O₀.₃₃N₀.₇₈ and monolayer WSe₂, with two interfaces", "formula": "Al78W12H8N62O28Se24", "method": "A stack is periodic, with one perfect trigonal prismatic sheet of 12 formula units between the two faces of a film of the insulator. The film was melted and quenched alone by the learned potential PET-MAD, with every mass set to 25 u, and four hydrogens on each face, which extra anions balance (two H₂O in an oxide). Restraints kept it within 21 Å, the anions apart, and each hydrogen on an anion near its face. That potential, with D3's dispersion, laid the sheet on the film and set the stack's height. Then r²SCAN+rVV10 relaxed its atoms for up to about eight steps at Γ, and r²SCAN at one other k-point lined up the sheet and the film's middle by the potentials at their atoms. The insulator's edges are medians over 6 cells of the glass alone, which PET-MAD quenched and r²SCAN relaxed. They are from PBE0 with 1/ε∞ of exact exchange, in one snapshot of PET-MAD's zero-point and 300 K vibrations. The sheet is cut from the 2H crystal, as r²SCAN+rVV10 relaxes that. Its edges are the free sheet's in HSE06, each moved as spin–orbit coupling moves r²SCAN's. The code is our DFT code, but for the crystal, the spin–orbit shifts and the glass's ε∞, which are VASP's.", "check_against_measurements": {"summary": "This method failed its check, against 20 barriers for holes by photoemission on MoS₂ and WS₂ of one or more layers. A change of insulator was 1.31 eV off (root mean square), where 0.5 was allowed and predicting no change gives 1.28. The values were 1.0 eV off, and the worst, one each of TiO₂ and ZnO, 2.5 eV. Three changes of channel on silica were 0.95 eV off, against 0.57. Six conduction edges by internal photoemission were from 0.4 eV too low to 1.4 eV too high. These figures are from before hydrogen was tethered to the anions in the melt. The channel's gap, which the barrier for electrons subtracts, is unchecked, as are the density, the permittivity and the bonds.", "properties": {}}, "caveats": ["The barriers rest on the dipoles of the film's faces, which the potential and the assumed amount of hydrogen set, and the standard errors leave that out. The potential feels no long-range field, and nothing keeps a film unpolarised. So a stack's barriers are for the film's middle, between faces whose own can differ by 2 eV. An insulator that is grown on a sheet may meet it quite differently, and its screening of the sheet's gap isn't included.", "A stack has a gap if r²SCAN gives it over 0.3 eV at its one k-point. The others are averaged in, and the mean is unsound if they are the majority.", "By our own rule, a cell is partly crystallised if its cations' strongest Bragg peak is over half a perfect crystal's. Glassy ones have 0.15 to 0.4 of it, and some lie between.", "The hybrid's gaps of these glasses can miss those of real films by about 2 eV either way. Silica's is 9.9 eV against a measured 8.9 (Afanas'ev and Stesmans, 2000).", "The quick quench leaves defects in some films, such as molecules of water, or silicon with under four anions."], "this_stack": {"electron_barrier_ev": 1.004, "hole_barrier_ev": 1.595, "r2scan_gap_at_one_k_point_ev": 1.076}, "mean_of_all_stacks": {"electron_barrier_ev": 0.983, "hole_barrier_ev": 1.617, "percent_with_a_gap": 100.0}, "partly_crystallised": false, "strongest_bragg_peak_of_the_cations": 0.304, "closest_pair_across_without_hydrogen": {"atoms": "Se–Al", "angstrom": 2.93}, "hydrogens_on_no_anion": 0, "oxygens_with_two_or_more_hydrogens": 0, "quench_ps": 13.8, "structure_from_learned_potential": {"lattice_angstrom": [[11.424, 0.0, 0.0], [-5.712, 9.894, 0.0], [0.0, 0.0, 26.232]], "sites_fractional": [["W", 0.1619, 0.6802, 0.054], ["Se", 0.828, 0.3471, 0.9905], ["Se", 0.8282, 0.3465, 0.118], ["W", 0.3278, 0.0131, 0.054], ["Se", 0.9939, 0.6795, 0.9915], ["Se", 0.9959, 0.6808, 0.1178], ["W", 0.1614, 0.1798, 0.0542], ["Se", 0.8277, 0.8466, 0.9909], ["Se", 0.8299, 0.8498, 0.1174], ["W", 0.3293, 0.5145, 0.0546], ["Se", 0.9917, 0.1784, 0.9921], ["Se", 0.9958, 0.1818, 0.117], ["W", 0.4937, 0.8461, 0.054], ["Se", 0.1621, 0.5127, 0.9906], ["Se", 0.1616, 0.5139, 0.1176], ["W", 0.4974, 0.348, 0.0548], ["Se", 0.1613, 0.0139, 0.9902], ["Se", 0.1615, 0.0136, 0.1176], ["W", 0.6615, 0.6801, 0.0549], ["Se", 0.3318, 0.3481, 0.9923], ["Se", 0.3283, 0.3464, 0.1178], ["W", 0.8267, 0.0137, 0.0545], ["Se", 0.4958, 0.68, 0.9908], ["Se", 0.4948, 0.6809, 0.1181], ["W", 0.662, 0.181, 0.0538], ["Se", 0.3277, 0.8469, 0.9905], ["Se", 0.3275, 0.8469, 0.1174], ["W", 0.8278, 0.5129, 0.0547], ["Se", 0.4952, 0.1806, 0.9906], ["Se", 0.4955, 0.1803, 0.1168], ["W", 0.9954, 0.8475, 0.0543], ["Se", 0.6624, 0.514, 0.991], ["Se", 0.6625, 0.5143, 0.1187], ["W", 0.9943, 0.3473, 0.0542], ["Se", 0.6605, 0.0128, 0.9905], ["Se", 0.6592, 0.0137, 0.1172], ["Al", 0.1913, 0.1637, 0.8525], ["Al", 0.8781, 0.8322, 0.619], ["N", 0.1836, 0.516, 0.8223], ["O", 0.3804, 0.9142, 0.6897], ["N", 0.9114, 0.1187, 0.6346], ["Al", 0.8976, 0.4118, 0.3115], ["N", 0.2529, 0.6403, 0.331], ["Al", 0.6489, 0.0706, 0.5457], ["Al", 0.46, 0.9551, 0.4398], ["N", 0.0903, 0.0871, 0.3619], ["N", 0.3123, 0.0101, 0.603], ["N", 0.7665, 0.6533, 0.8284], ["O", 0.0253, 0.9854, 0.2728], ["Al", 0.217, 0.1126, 0.615], ["N", 0.1085, 0.6872, 0.4101], ["Al", 0.8845, 0.0085, 0.8175], ["O", 0.6928, 0.1169, 0.8657], ["N", 0.4068, 0.1957, 0.513], ["Al", 0.6347, 0.1125, 0.7299], ["N", 0.8498, 0.8108, 0.5479], ["N", 0.6428, 0.3365, 0.8287], ["N", 0.9327, 0.5593, 0.5582], ["N", 0.3339, 0.2641, 0.6567], ["N", 0.3724, 0.4244, 0.556], ["Al", 0.3601, 0.9053, 0.7578], ["O", 0.3594, 0.1557, 0.3082], ["O", 0.5915, 0.3622, 0.6203], ["O", 0.6132, 0.0698, 0.4046], ["Al", 0.2659, 0.2611, 0.518], ["Al", 0.2269, 0.4658, 0.5616], ["N", 0.4596, 0.6034, 0.8262], ["N", 0.6254, 0.5212, 0.3124], ["N", 0.8235, 0.6533, 0.636], ["Al", 0.9231, 0.9807, 0.3353], ["N", 0.4829, 0.9341, 0.3096], ["Al", 0.3862, 0.1783, 0.4388], ["Al", 0.7288, 0.9982, 0.6419], ["O", 0.1638, 0.3545, 0.5096], ["Al", 0.936, 0.5767, 0.63], ["Al", 0.4301, 0.756, 0.3078], ["Al", 0.7346, 0.5049, 0.791], ["Al", 0.1796, 0.0448, 0.3177], ["N", 0.1398, 0.262, 0.8919], ["O", 0.8881, 0.0256, 0.7421], ["N", 0.5267, 0.5537, 0.6475], ["N", 0.6396, 0.9598, 0.7048], ["Al", 0.9573, 0.1425, 0.5639], ["Al", 0.1261, 0.7055, 0.3354], ["O", 0.4277, 0.241, 0.7483], ["N", 0.945, 0.5575, 0.7659], ["Al", 0.061, 0.3408, 0.8563], ["Al", 0.8768, 0.1872, 0.2759], ["Al", 0.5707, 0.9719, 0.8356], ["Al", 0.526, 0.2986, 0.6903], ["N", 0.0684, 0.7222, 0.8619], ["Al", 0.0734, 0.1043, 0.4275], ["N", 0.8353, 0.7569, 0.2378], ["N", 0.3333, 0.0046, 0.4239], ["Al", 0.8857, 0.3851, 0.5354], ["N", 0.9723, 0.1879, 0.4358], ["N", 0.2451, 0.6519, 0.5538], ["Al", 0.1097, 0.6971, 0.5385], ["N", 0.4996, 0.5388, 0.4448], ["Al", 0.5493, 0.7215, 0.4252], ["N", 0.5497, 0.7277, 0.5406], ["Al", 0.1472, 0.8691, 0.6313], ["Al", 0.3325, 0.4177, 0.4153], ["Al", 0.4672, 0.1816, 0.8047], ["Al", 0.7293, 0.8506, 0.5176], ["O", 0.2113, 0.8484, 0.5019], ["N", 0.684, 0.4557, 0.7231], ["N", 0.8145, 0.0632, 0.3347], ["O", 0.2582, 0.2872, 0.802], ["O", 0.7218, 0.8389, 0.6336], ["N", 0.0117, 0.959, 0.8297], ["N", 0.5125, 0.0532, 0.7828], ["N", 0.1149, 0.1108, 0.5527], ["Al", 0.9297, 0.5207, 0.4211], ["N", 0.5879, 0.1799, 0.6751], ["Al", 0.4607, 0.331, 0.3341], ["Al", 0.8028, 0.6221, 0.557], ["Al", 0.8648, 0.7866, 0.4216], ["Al", 0.5147, 0.5509, 0.5162], ["Al", 0.4576, 0.3969, 0.6106], ["N", 0.3857, 0.8465, 0.8526], ["Al", 0.8295, 0.411, 0.7221], ["N", 0.0298, 0.919, 0.4552], ["O", 0.9307, 0.3913, 0.856], ["Al", 0.4614, 0.0315, 0.6393], ["N", 0.8075, 0.594, 0.4192], ["Al", 0.6298, 0.9697, 0.3485], ["Al", 0.413, 0.7736, 0.5173], ["N", 0.8407, 0.3537, 0.3806], ["N", 0.2889, 0.072, 0.8368], ["Al", 0.0366, 0.5529, 0.8246], ["O", 0.5915, 0.9998, 0.6086], ["N", 0.6943, 0.8924, 0.8138], ["Al", 0.6366, 0.4699, 0.4446], ["O", 0.2601, 0.2414, 0.4456], ["Al", 0.9142, 0.2245, 0.3751], ["O", 0.1461, 0.1013, 0.7341], ["N", 0.8729, 0.7996, 0.3492], ["O", 0.7978, 0.2839, 0.2681], ["Al", 0.6451, 0.7049, 0.8083], ["N", 0.7946, 0.2527, 0.7586], ["Al", 0.0688, 0.3594, 0.4579], ["O", 0.0683, 0.8161, 0.5714], ["Al", 0.029, 0.9217, 0.5271], ["Al", 0.2907, 0.2674, 0.7295], ["N", 0.0213, 0.3335, 0.3166], ["Al", 0.6665, 0.6468, 0.2583], ["Al", 0.3498, 0.5141, 0.6686], ["N", 0.8795, 0.4008, 0.6557], ["Al", 0.365, 0.9874, 0.2882], ["Al", 0.1934, 0.4471, 0.3393], ["N", 0.6462, 0.5004, 0.5231], ["O", 0.6846, 0.3327, 0.4668], ["O", 0.9636, 0.1903, 0.8169], ["Al", 0.975, 0.788, 0.2886], ["Al", 0.0018, 0.3215, 0.6429], ["N", 0.502, 0.6562, 0.2632], ["N", 0.3539, 0.4193, 0.3443], ["N", 0.8641, 0.0719, 0.2228], ["N", 0.3802, 0.0072, 0.2189], ["O", 0.7256, 0.8112, 0.4507], ["Al", 0.3029, 0.4566, 0.796], ["Al", 0.3506, 0.6895, 0.8225], ["Al", 0.352, 0.0116, 0.5299], ["Al", 0.1499, 0.9936, 0.7808], ["Al", 0.0148, 0.0851, 0.6875], ["N", 0.4875, 0.969, 0.5133], ["Al", 0.4644, 0.8185, 0.6975], ["N", 0.1126, 0.6996, 0.6595], ["Al", 0.897, 0.9347, 0.2261], ["Al", 0.2463, 0.8819, 0.8482], ["Al", 0.7638, 0.2648, 0.8312], ["N", 0.0504, 0.962, 0.6485], ["O", 0.7829, 0.0267, 0.5364], ["O", 0.677, 0.7173, 0.7365], ["N", 0.4076, 0.6985, 0.6486], ["Al", 0.233, 0.6424, 0.6268], ["N", 0.1812, 0.8516, 0.7694], ["Al", 0.9261, 0.2082, 0.7529], ["Al", 0.5062, 0.5858, 0.3301], ["N", 0.5572, 0.7579, 0.3572], ["O", 0.3818, 0.7552, 0.7571], ["N", 0.1851, 0.4585, 0.632], ["Al", 0.7956, 0.606, 0.347], ["N", 0.9415, 0.6005, 0.3127], ["Al", 0.9389, 0.7746, 0.8424], ["Al", 0.7052, 0.296, 0.6254], ["N", 0.5266, 0.3075, 0.3967], ["N", 0.1708, 0.8753, 0.3067], ["Al", 0.1636, 0.8651, 0.4372], ["Al", 0.5533, 0.7072, 0.6121], ["O", 0.9712, 0.4395, 0.4753], ["N", 0.4136, 0.7666, 0.4449], ["N", 0.2023, 0.4693, 0.4131], ["O", 0.0487, 0.2682, 0.7067], ["O", 0.9721, 0.3097, 0.5685], ["N", 0.7084, 0.2536, 0.5577], ["Al", 0.7175, 0.8886, 0.7423], ["Al", 0.0768, 0.7012, 0.7295], ["Al", 0.2557, 0.6508, 0.4069], ["Al", 0.5961, 0.3124, 0.5255], ["O", 0.3306, 0.448, 0.7306], ["Al", 0.6824, 0.5965, 0.6849], ["Al", 0.6647, 0.2542, 0.4055], ["H", 0.3403, 0.0594, 0.2023], ["H", 0.4774, 0.05, 0.2069], ["H", 0.4345, 0.5955, 0.2362], ["H", 0.7952, 0.0674, 0.1973], ["H", 0.187, 0.2999, 0.9254], ["H", 0.4589, 0.5774, 0.8637], ["H", 0.6345, 0.3626, 0.8653], ["H", 0.0559, 0.6988, 0.9002]]}, "structure_after_r2scan": {"lattice_angstrom": [[11.424, 0.0, 0.0], [-5.712, 9.894, 0.0], [0.0, 0.0, 26.232]], "sites_fractional": [["W", 0.1462, 0.7223, 0.055], ["Se", 0.8114, 0.3889, 0.9924], ["Se", 0.8126, 0.3891, 0.1204], ["W", 0.3123, 0.0541, 0.0565], ["Se", 0.9771, 0.7216, 0.9925], ["Se", 0.9805, 0.7216, 0.1197], ["W", 0.1453, 0.2229, 0.0564], ["Se", 0.8123, 0.8894, 0.9931], ["Se", 0.8131, 0.889, 0.1191], ["W", 0.3127, 0.5566, 0.0564], ["Se", 0.976, 0.222, 0.9934], ["Se", 0.9798, 0.2251, 0.12], ["W", 0.478, 0.889, 0.0563], ["Se", 0.1462, 0.5546, 0.9917], ["Se", 0.1457, 0.5567, 0.1197], ["W", 0.4806, 0.3894, 0.0567], ["Se", 0.1463, 0.0556, 0.993], ["Se", 0.1459, 0.0558, 0.1204], ["W", 0.6451, 0.7208, 0.0565], ["Se", 0.3158, 0.3914, 0.9939], ["Se", 0.3128, 0.3894, 0.1203], ["W", 0.8117, 0.0568, 0.0568], ["Se", 0.4797, 0.7226, 0.9926], ["Se", 0.4787, 0.7227, 0.1202], ["W", 0.646, 0.2221, 0.0564], ["Se", 0.3128, 0.8898, 0.9917], ["Se", 0.3108, 0.8871, 0.1203], ["W", 0.8112, 0.5551, 0.0565], ["Se", 0.479, 0.2217, 0.9927], ["Se", 0.4794, 0.2218, 0.1198], ["W", 0.98, 0.8887, 0.0563], ["Se", 0.6454, 0.5553, 0.9925], ["Se", 0.6456, 0.555, 0.1209], ["W", 0.9789, 0.3902, 0.056], ["Se", 0.6451, 0.0552, 0.9927], ["Se", 0.6441, 0.0553, 0.1205], ["Al", 0.1963, 0.153, 0.8534], ["Al", 0.8812, 0.8221, 0.6187], ["N", 0.1855, 0.5039, 0.8221], ["O", 0.3839, 0.9047, 0.6901], ["N", 0.9141, 0.1087, 0.6342], ["Al", 0.9026, 0.4061, 0.31], ["N", 0.2565, 0.6337, 0.3301], ["Al", 0.6508, 0.0603, 0.545], ["Al", 0.4642, 0.947, 0.4388], ["N", 0.0958, 0.08, 0.3613], ["N", 0.3147, 0.9995, 0.6024], ["N", 0.7687, 0.6414, 0.8284], ["O", 0.028, 0.9785, 0.2722], ["Al", 0.2203, 0.1027, 0.614], ["N", 0.1123, 0.6812, 0.4085], ["Al", 0.8877, 0.9979, 0.8173], ["O", 0.6967, 0.1049, 0.865], ["N", 0.4095, 0.1877, 0.5125], ["Al", 0.6363, 0.1018, 0.7297], ["N", 0.8525, 0.8008, 0.5475], ["N", 0.6451, 0.3247, 0.829], ["N", 0.934, 0.549, 0.5575], ["N", 0.3371, 0.2529, 0.6567], ["N", 0.3743, 0.4149, 0.5561], ["Al", 0.3621, 0.8936, 0.7582], ["O", 0.3626, 0.1501, 0.3081], ["O", 0.5936, 0.3518, 0.6203], ["O", 0.6166, 0.0631, 0.4037], ["Al", 0.2676, 0.253, 0.5171], ["Al", 0.2288, 0.4565, 0.5612], ["N", 0.4621, 0.5917, 0.8257], ["N", 0.6298, 0.5154, 0.3113], ["N", 0.8259, 0.6433, 0.636], ["Al", 0.9283, 0.9751, 0.3347], ["N", 0.486, 0.9265, 0.309], ["Al", 0.3897, 0.1714, 0.4379], ["Al", 0.7315, 0.9875, 0.6413], ["O", 0.1667, 0.3467, 0.5089], ["Al", 0.938, 0.5667, 0.6293], ["Al", 0.4341, 0.7487, 0.3066], ["Al", 0.7363, 0.4932, 0.7912], ["Al", 0.1829, 0.0376, 0.3162], ["N", 0.1431, 0.2492, 0.8923], ["O", 0.8909, 0.0146, 0.742], ["N", 0.5286, 0.5434, 0.6475], ["N", 0.6419, 0.9495, 0.7046], ["Al", 0.9595, 0.1326, 0.563], ["Al", 0.1306, 0.6995, 0.3333], ["O", 0.4304, 0.2305, 0.7485], ["N", 0.9474, 0.5462, 0.766], ["Al", 0.0636, 0.328, 0.8563], ["Al", 0.8821, 0.1827, 0.2746], ["Al", 0.5734, 0.9604, 0.8354], ["Al", 0.5275, 0.288, 0.69], ["N", 0.0711, 0.7099, 0.8626], ["Al", 0.0762, 0.0969, 0.4265], ["N", 0.8388, 0.7518, 0.2352], ["N", 0.3373, 0.9971, 0.4245], ["Al", 0.8874, 0.3751, 0.5337], ["N", 0.9752, 0.1809, 0.4348], ["N", 0.2474, 0.6428, 0.5533], ["Al", 0.1113, 0.6878, 0.538], ["N", 0.5028, 0.5308, 0.4443], ["Al", 0.5528, 0.7133, 0.4239], ["N", 0.5524, 0.718, 0.5404], ["Al", 0.1496, 0.8589, 0.6309], ["Al", 0.3361, 0.4104, 0.4142], ["Al", 0.4696, 0.1701, 0.805], ["Al", 0.7317, 0.8404, 0.5168], ["O", 0.2102, 0.8396, 0.5017], ["N", 0.6861, 0.4445, 0.7231], ["N", 0.8188, 0.057, 0.3332], ["O", 0.2593, 0.2758, 0.8026], ["O", 0.7245, 0.8285, 0.6335], ["N", 0.0132, 0.9457, 0.8298], ["N", 0.5149, 0.0421, 0.7827], ["N", 0.1171, 0.1009, 0.5522], ["Al", 0.9339, 0.5141, 0.4195], ["N", 0.59, 0.1695, 0.6748], ["Al", 0.4638, 0.3246, 0.3336], ["Al", 0.8044, 0.6123, 0.5564], ["Al", 0.8677, 0.779, 0.4201], ["Al", 0.5162, 0.5411, 0.5156], ["Al", 0.4607, 0.3872, 0.6101], ["N", 0.3882, 0.8354, 0.8519], ["Al", 0.8313, 0.4, 0.7217], ["N", 0.032, 0.9107, 0.4543], ["O", 0.9335, 0.3794, 0.8565], ["Al", 0.4635, 0.0205, 0.6388], ["N", 0.8115, 0.5872, 0.4182], ["Al", 0.634, 0.9632, 0.3473], ["Al", 0.416, 0.7642, 0.5166], ["N", 0.8445, 0.3479, 0.3792], ["N", 0.2915, 0.0602, 0.8368], ["Al", 0.0387, 0.5411, 0.8253], ["O", 0.5942, 0.9897, 0.6083], ["N", 0.6971, 0.8813, 0.8132], ["Al", 0.6401, 0.4625, 0.4435], ["O", 0.264, 0.2345, 0.4452], ["Al", 0.9181, 0.2182, 0.3738], ["O", 0.1482, 0.0897, 0.7342], ["N", 0.8766, 0.7928, 0.3478], ["O", 0.8029, 0.2792, 0.2661], ["Al", 0.6481, 0.6941, 0.8084], ["N", 0.7967, 0.2422, 0.7584], ["Al", 0.073, 0.3526, 0.4569], ["O", 0.0687, 0.8045, 0.5719], ["Al", 0.0319, 0.9111, 0.5261], ["Al", 0.2925, 0.2555, 0.7295], ["N", 0.0247, 0.3275, 0.3155], ["Al", 0.6715, 0.6427, 0.2577], ["Al", 0.3518, 0.5036, 0.6683], ["N", 0.8813, 0.3905, 0.6553], ["Al", 0.3723, 0.9842, 0.2871], ["Al", 0.1971, 0.4408, 0.3382], ["N", 0.6481, 0.4908, 0.5224], ["O", 0.6883, 0.3241, 0.4662], ["O", 0.9651, 0.1795, 0.8163], ["Al", 0.9787, 0.7832, 0.2867], ["Al", 0.0032, 0.3116, 0.642], ["N", 0.5069, 0.6511, 0.2623], ["N", 0.3572, 0.4124, 0.3433], ["N", 0.8708, 0.0694, 0.2212], ["N", 0.4126, 0.0372, 0.2195], ["O", 0.7282, 0.8024, 0.45], ["Al", 0.3051, 0.4451, 0.7954], ["Al", 0.3529, 0.6775, 0.8226], ["Al", 0.3541, 0.0027, 0.5279], ["Al", 0.1523, 0.9826, 0.7811], ["Al", 0.0178, 0.0748, 0.6873], ["N", 0.4894, 0.959, 0.5127], ["Al", 0.4663, 0.8076, 0.6973], ["N", 0.1146, 0.6883, 0.6595], ["Al", 0.899, 0.93, 0.2258], ["Al", 0.2484, 0.8704, 0.8487], ["Al", 0.767, 0.2534, 0.8313], ["N", 0.053, 0.9521, 0.6483], ["O", 0.7849, 0.0162, 0.536], ["O", 0.6795, 0.7063, 0.7365], ["N", 0.4096, 0.6881, 0.6481], ["Al", 0.2354, 0.6327, 0.6262], ["N", 0.1828, 0.8398, 0.7698], ["Al", 0.9284, 0.1974, 0.7524], ["Al", 0.5093, 0.5784, 0.3288], ["N", 0.5614, 0.7506, 0.356], ["O", 0.3833, 0.7432, 0.757], ["N", 0.1869, 0.4487, 0.6318], ["Al", 0.8004, 0.5993, 0.3455], ["N", 0.9462, 0.5947, 0.3109], ["Al", 0.9409, 0.762, 0.8429], ["Al", 0.7068, 0.2859, 0.6247], ["N", 0.5307, 0.3015, 0.3964], ["N", 0.1766, 0.8693, 0.3035], ["Al", 0.1663, 0.8576, 0.4363], ["Al", 0.5563, 0.6972, 0.612], ["O", 0.9759, 0.4332, 0.4743], ["N", 0.4174, 0.7586, 0.4442], ["N", 0.2065, 0.4628, 0.4121], ["O", 0.0505, 0.2576, 0.7062], ["O", 0.9731, 0.2993, 0.568], ["N", 0.71, 0.2432, 0.5571], ["Al", 0.7204, 0.8775, 0.7417], ["Al", 0.079, 0.6898, 0.7293], ["Al", 0.2592, 0.644, 0.4055], ["Al", 0.5987, 0.3029, 0.5244], ["O", 0.3317, 0.4353, 0.7301], ["Al", 0.6846, 0.5855, 0.6846], ["Al", 0.6693, 0.2476, 0.4046], ["H", 0.384, 0.1052, 0.2097], ["H", 0.5152, 0.0875, 0.2159], ["H", 0.44, 0.5901, 0.2351], ["H", 0.7988, 0.0627, 0.1968], ["H", 0.1534, 0.256, 0.9304], ["H", 0.4592, 0.5622, 0.8629], ["H", 0.6374, 0.3504, 0.8658], ["H", 0.0598, 0.6864, 0.9007]]}, "definitions": "The barrier for holes is the channel's valence edge less the insulator's, and that for electrons is the insulator's conduction edge less the channel's. By our own rule, the glass's valence edge passes over one filled level for every 20 anions, which in oxides usually puts it 0.2 to 0.7 eV under the highest, and with nitrogen can put it further. Its conduction edge passes over up to as many empty levels that are spread over fewer than ten atoms.", "run_times": ["r²SCAN and HSE06 on the channel in our DFT code, 2 runs (3 to 12 atoms): 24 to 45 s each on 16 vCPUs (AMD EPYC, Intel Xeon).", "melt, quench and vibrations of the glass with PET-MAD, 6 runs (135 atoms): 2,981 to 3,969 s each on 4 vCPUs (AMD EPYC).", "r²SCAN relaxation of the glass in our DFT code, 6 runs (135 atoms): 101 to 313 s each on 16 vCPUs (AMD EPYC, Intel Xeon).", "levels of the glass in our DFT code, once with HSE06 and twice with dielectric-dependent PBE0, 6 runs (135 atoms): 125 to 267 s each on 16 vCPUs (AMD EPYC).", "melt and quench of the film with PET-MAD, 16 runs (176 atoms): 951 to 3,625 s each on 4 vCPUs (AMD EPYC, Intel Xeon).", "relaxation of the sheet on the film with PET-MAD and D3, 16 runs (212 atoms): 195 to 1,194 s each on 4 vCPUs (AMD EPYC, Intel Xeon).", "r²SCAN+rVV10 relaxation of the stack in our DFT code, 16 runs (212 atoms): 58 to 149 s each on 16 vCPUs (AMD EPYC, Intel Xeon)."]}